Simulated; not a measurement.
{"material": "amorphous SiO₂/largely crystalline HfO₂ with an oxide layer of 75% Sr and 25% Y", "family": "dipole layers between amorphous silica and largely crystalline hafnia", "design": {"dopant": "Y", "codopant": "Sr", "share": 75}, "added_cations_1e14_per_cm2": {"Sr": 5.44, "Y": 1.81}, "method": "Learned potentials made this structure. NEP89 quenched the two films, and PET-MAD relaxed them, and then, with every mass set to 25 u, melted the middle of the stack at 5000 K, held it at 3200 K for 4.5 ps, cooled it to 1400 K in 9 ps and then to 100 K, and relaxed it. r²SCAN at 500 eV (PAW, Γ point, dipole correction) then relaxed it for up to 12 steps, towards 0.12 eV/Å. Atoms tagged 0 stayed where the potentials put them, and those tagged 2 moved as one body. The undoped stacks' and crystalline oxides' values were calculated beforehand in the DFT code, with the same PAW files. A threshold shift is the vacuum step of a blank, which is the same stack with a layer of HfO₂, less this stack's.", "check_against_measurements": "This method missed its check: for six elements, differences between mean shifts were 0.32 V off, where 0.25 was allowed and predicting no change gives 0.44. That supports a large change's direction, and not its size. The other quantities are unchecked. Measured with Sr alone, in other stacks: the most negative of five caps of unknown dose (Kirsch et al., Applied Physics Letters, 2008), whose shifts were 0.25 to 0.6 V in size (Sivasubramani et al., VLSI Symposium 2007). Measured with Y alone, in other stacks: −0.14 V for 0.1 nm of its oxide, and −0.22 V for 0.7 nm (Zheng et al., IEEE Transactions on Electron Devices, 2022).", "limits": "There is no silicon channel, gate metal or fixed charge, and the layer was put at the interface by hand. The potentials have no explicit long-range electrostatics. PET-MAD's energies favour large dipoles more than r²SCAN's do, so it probably exaggerates differences between layers. The slab's free faces can set its gap. The melt's height is fixed by an assumed volume for each oxide, which the added thickness mostly repeats.", "note": "This is one small glass. Its step scatters from glass to glass by 0.6 to 1.2 V, depending on the layer, so only the mean of many is a prediction. A state's shares are as the DFT code divides it among the atoms, and another division would give other shares.", "zero_of_the_shifts": "The blank only adds HfO₂ to HfO₂, which should shift nothing, yet its vacuum step lies 0.26 ± 0.05 V from that of the stack with no layer, for an unknown cause. So the zero of these shifts is unsure by about that much, and those from the blank were mostly more negative than the measured ones.", "threshold_shift_of_all_cells_V": {"mean": -1.021, "standard_error": 0.069, "cells": 126, "mean_from_the_stack_with_no_layer": -0.76}, "r2SCAN": {"vacuum_step_hafnia_less_silica_eV": -0.349, "slab_gap_eV": 3.307, "highest_filled_state_shares": {"O": 0.94, "Si": 0.0, "Hf": 0.01, "Sr": 0.03, "Y": 0.02}, "lowest_empty_state_shares": {"O": 0.54, "Si": 0.43, "Hf": 0.0, "Sr": 0.02, "Y": 0.01}, "threshold_shift_V": -0.399, "largest_force_left_eV_per_angstrom": 0.098, "dopants": {"Sr": {"effective_coordination_number": 4.59, "oxygen_bond_angstrom": 2.506, "share_of_its_oxygens_on_Si": 0.68, "share_of_its_oxygens_on_Hf": 0.45}, "Y": {"effective_coordination_number": 4.75, "oxygen_bond_angstrom": 2.252, "share_of_its_oxygens_on_Si": 0.36, "share_of_its_oxygens_on_Hf": 0.55}}, "Si_O_Si_bridges": 39, "oxygens_on_one_Si": 17, "O_O_bonds": 0}, "structure_from_the_learned_potentials": {"cell_angstrom": [10.5, 10.5, 29.0], "elements": "O Si Si O Si Si O O O O O O O O Si Si O Si O O Si O Si O O O O O O O O O Si Si Si Si O Si O O O O O O O O O Si Si Si O O Si O Si Si Si O O Si O Si O O O O O O O O Si O O O O Hf O Hf Hf O O Hf O O Hf O O O O O O O O O Hf O O O O Hf Hf O Hf Hf Hf O O Hf O Hf O O Hf Hf Hf O Hf O Hf Hf O Hf O O O O O O O O O O O O Hf O O Hf O O Hf Hf O O O Sr Sr O O O O O O Y Y O Sr Sr O Sr Sr", "tags": "00111101010010011110101010000111100000111001111110000100010111100000100121211221211121122222111212121221122221222221121211111112212111122221121211111111111111111", "positions_angstrom": [[3.792, 8.636, 7.624], [7.759, 6.128, 5.891], [9.318, 0.976, 9.139], [7.191, 10.021, 12.461], [10.42, 8.747, 8.82], [0.979, 10.334, 13.81], [2.529, 9.743, 5.695], [3.966, 5.119, 9.789], [0.84, 8.974, 7.498], [9.634, 7.383, 8.739], [9.82, 1.981, 8.026], [0.315, 0.647, 6.006], [1.981, 9.913, 15.015], [5.934, 2.507, 5.6], [5.158, 8.145, 8.365], [6.211, 0.613, 11.815], [9.695, 5.46, 12.365], [3.147, 1.251, 9.059], [6.319, 3.034, 9.765], [5.305, 6.587, 7.983], [10.005, 2.238, 15.37], [7.894, 6.068, 7.502], [5.675, 7.877, 15.418], [7.062, 10.428, 5.554], [8.853, 5.182, 9.893], [6.581, 5.103, 5.442], [7.075, 1.338, 7.752], [5.059, 8.904, 5.317], [7.426, 7.683, 5.482], [5.152, 8.347, 9.915], [4.658, 0.298, 12.187], [6.428, 0.527, 10.171], [6.189, 3.453, 11.36], [0.003, 4.905, 6.03], [1.467, 10.311, 6.779], [2.9, 5.617, 5.824], [6.392, 8.9, 7.622], [5.436, 4.038, 5.908], [2.073, 4.525, 11.595], [7.199, 7.831, 16.054], [9.376, 1.263, 10.662], [0.161, 3.307, 5.876], [8.515, 2.015, 5.704], [7.083, 4.769, 11.712], [0.078, 9.125, 13.177], [0.428, 8.83, 10.332], [2.855, 2.694, 9.786], [8.433, 5.73, 11.416], [6.064, 1.602, 9.012], [7.073, 1.446, 6.134], [10.377, 5.223, 7.628], [4.625, 1.343, 8.332], [3.629, 8.592, 5.988], [4.602, 3.608, 11.688], [6.535, 8.962, 5.983], [9.963, 1.967, 6.406], [4.356, 5.309, 8.247], [8.69, 1.906, 16.297], [9.2, 5.596, 5.308], [3.3, 3.971, 10.747], [2.991, 0.132, 10.201], [3.162, 10.199, 11.77], [9.232, 9.945, 8.732], [1.372, 5.433, 5.356], [4.016, 4.548, 5.237], [2.956, 5.472, 7.449], [5.168, 4.098, 7.523], [2.117, 0.875, 7.853], [0.848, 2.444, 16.246], [3.246, 7.139, 5.416], [9.157, 5.873, 8.481], [4.33, 7.834, 16.409], [4.336, 7.398, 23.763], [0.961, 6.652, 15.883], [0.838, 10.212, 23.718], [6.184, 10.482, 19.613], [4.33, 9.068, 20.123], [0.838, 3.592, 22.228], [4.338, 8.844, 22.241], [7.864, 3.795, 20.051], [6.09, 5.007, 21.747], [2.594, 5.245, 19.615], [5.993, 6.51, 18.098], [2.879, 9.351, 17.9], [4.337, 3.591, 22.231], [10.382, 0.989, 14.269], [2.763, 3.974, 17.925], [6.09, 10.257, 21.757], [0.837, 4.957, 23.704], [7.835, 10.211, 23.718], [7.84, 4.958, 23.704], [2.588, 5.006, 21.748], [7.798, 6.334, 19.835], [2.267, 1.549, 18.811], [2.711, 10.373, 19.674], [7.835, 2.154, 23.759], [4.003, 1.308, 16.634], [7.835, 7.398, 23.762], [6.093, 3.72, 18.111], [6.087, 6.253, 23.334], [7.702, 7.724, 18.287], [4.336, 2.152, 23.762], [0.838, 8.845, 22.244], [0.89, 2.834, 18.191], [7.989, 2.505, 18.403], [2.588, 2.477, 21.946], [9.588, 7.731, 21.952], [7.837, 8.844, 22.242], [9.586, 10.257, 21.762], [6.063, 5.115, 19.62], [6.087, 7.73, 21.951], [2.587, 10.258, 21.759], [9.587, 6.252, 23.334], [9.586, 1.01, 23.343], [2.587, 6.253, 23.334], [4.489, 1.071, 19.754], [9.551, 5.294, 19.555], [0.837, 2.154, 23.758], [9.487, 10.276, 19.609], [6.087, 1.006, 23.34], [2.747, 6.658, 18.107], [3.64, 9.987, 16.089], [5.381, 6.79, 14.298], [9.556, 3.961, 18.006], [0.768, 6.363, 19.604], [0.879, 3.862, 20.042], [7.869, 1.08, 19.907], [9.586, 2.478, 21.948], [4.341, 10.21, 23.715], [6.051, 9.129, 18.122], [4.338, 4.957, 23.704], [4.354, 6.309, 20.001], [9.302, 6.572, 17.803], [0.861, 9.426, 19.964], [4.413, 7.74, 18.53], [9.588, 5.006, 21.746], [6.086, 2.478, 21.947], [7.836, 3.593, 22.229], [2.588, 7.732, 21.951], [4.307, 3.786, 20.058], [4.413, 2.462, 18.293], [2.587, 1.008, 23.341], [7.814, 9.01, 20.073], [0.837, 7.398, 23.762], [9.964, 1.477, 18.7], [9.343, 5.714, 15.415], [5.554, 7.861, 12.108], [5.369, 9.499, 15.018], [9.775, 3.523, 14.439], [3.105, 8.648, 12.116], [9.212, 9.235, 17.89], [1.939, 0.494, 12.608], [8.074, 7.314, 11.488], [0.75, 7.682, 17.756], [9.077, 9.3, 11.63], [6.377, 1.262, 17.943], [7.417, 10.391, 16.078], [0.087, 3.14, 12.233], [6.648, 2.143, 12.228], [3.093, 5.666, 15.953], [1.348, 7.037, 11.905]]}, "structure_after_r2SCAN": {"cell_angstrom": [10.5, 10.5, 29.0], "elements": "O Si Si O Si Si O O O O O O O O Si Si O Si O O Si O Si O O O O O O O O O Si Si Si Si O Si O O O O O O O O O Si Si Si O O Si O Si Si Si O O Si O Si O O O O O O O O Si O O O O Hf O Hf Hf O O Hf O O Hf O O O O O O O O O Hf O O O O Hf Hf O Hf Hf Hf O O Hf O Hf O O Hf Hf Hf O Hf O Hf Hf O Hf O O O O O O O O O O O O Hf O O Hf O O Hf Hf O O O Sr Sr O O O O O O Y Y O Sr Sr O Sr Sr", "tags": "00111101010010011110101010000111100000111001111110000100010111100000100121211221211121122222111212121221122221222221121211111112212111122221121211111111111111111", "positions_angstrom": [[3.792, 8.636, 7.624], [7.759, 6.128, 5.891], [9.234, 0.928, 9.068], [7.243, 9.902, 12.419], [10.381, 8.768, 8.788], [1.08, 9.866, 13.635], [2.529, 9.743, 5.695], [3.968, 5.056, 9.783], [0.84, 8.974, 7.498], [9.634, 7.372, 8.771], [9.82, 1.981, 8.026], [0.315, 0.647, 6.006], [2.076, 9.369, 14.797], [5.934, 2.507, 5.6], [5.158, 8.145, 8.365], [6.241, 0.474, 11.782], [9.742, 5.226, 12.32], [3.161, 1.19, 9.055], [6.331, 2.967, 9.77], [5.305, 6.587, 7.983], [10.015, 1.655, 15.024], [7.894, 6.068, 7.502], [5.88, 6.979, 14.982], [7.062, 10.428, 5.554], [8.878, 5.112, 9.853], [6.581, 5.103, 5.442], [7.075, 1.338, 7.752], [5.059, 8.904, 5.317], [7.426, 7.683, 5.482], [5.182, 8.361, 9.903], [4.693, 0.118, 12.147], [6.431, 0.442, 10.134], [6.225, 3.338, 11.376], [0.003, 4.905, 6.03], [1.467, 10.311, 6.779], [2.9, 5.617, 5.824], [6.392, 8.9, 7.622], [5.436, 4.038, 5.908], [2.127, 4.395, 11.626], [7.414, 6.953, 15.582], [9.328, 1.161, 10.598], [0.161, 3.307, 5.876], [8.515, 2.015, 5.704], [7.158, 4.62, 11.682], [0.217, 8.614, 13.035], [0.396, 8.931, 10.281], [2.86, 2.606, 9.825], [8.482, 5.586, 11.401], [6.064, 1.55, 9.019], [7.073, 1.446, 6.134], [10.377, 5.223, 7.628], [4.625, 1.343, 8.332], [3.629, 8.592, 5.988], [4.642, 3.53, 11.693], [6.535, 8.962, 5.983], [9.963, 1.967, 6.406], [4.356, 5.309, 8.247], [8.76, 1.188, 15.952], [9.2, 5.596, 5.308], [3.352, 3.885, 10.755], [3.059, 0.011, 10.129], [3.238, 9.978, 11.662], [9.182, 9.93, 8.56], [1.372, 5.433, 5.356], [4.016, 4.548, 5.237], [2.956, 5.472, 7.449], [5.168, 4.098, 7.523], [2.117, 0.875, 7.853], [0.94, 1.832, 15.771], [3.246, 7.139, 5.416], [9.157, 5.873, 8.481], [4.553, 6.926, 15.972], [4.588, 6.453, 23.316], [1.202, 5.998, 15.379], [1.09, 9.267, 23.271], [6.42, 9.568, 19.185], [4.57, 8.143, 19.672], [1.09, 2.647, 21.781], [4.59, 7.899, 21.794], [8.091, 2.907, 19.639], [6.342, 4.062, 21.299], [2.846, 4.314, 19.165], [6.252, 5.613, 17.66], [3.118, 8.422, 17.466], [4.589, 2.646, 21.783], [10.321, 0.387, 13.947], [3.02, 3.048, 17.474], [6.342, 9.312, 21.309], [1.089, 4.013, 23.256], [8.087, 9.266, 23.27], [8.092, 4.014, 23.256], [2.84, 4.061, 21.3], [8.041, 5.444, 19.41], [2.508, 0.599, 18.288], [2.956, 9.462, 19.234], [8.087, 1.209, 23.312], [4.322, 0.369, 16.194], [8.087, 6.454, 23.315], [6.34, 2.826, 17.685], [6.339, 5.309, 22.886], [7.944, 6.84, 17.876], [4.588, 1.207, 23.314], [1.09, 7.901, 21.796], [1.128, 1.934, 17.757], [8.216, 1.63, 18.01], [2.84, 1.532, 21.499], [9.84, 6.786, 21.504], [8.089, 7.9, 21.795], [9.838, 9.313, 21.314], [6.316, 4.213, 19.185], [6.339, 6.786, 21.503], [2.839, 9.313, 21.312], [9.839, 5.308, 22.886], [9.838, 0.065, 22.895], [2.839, 5.308, 22.886], [4.712, 0.152, 19.33], [9.802, 4.413, 19.142], [1.09, 1.209, 23.311], [9.728, 9.38, 19.154], [6.339, 0.062, 22.893], [2.985, 5.721, 17.638], [3.833, 9.107, 15.677], [5.547, 5.972, 13.803], [9.791, 3.074, 17.646], [1.036, 5.448, 19.182], [1.156, 2.93, 19.592], [8.121, 0.166, 19.482], [9.838, 1.534, 21.5], [4.594, 9.265, 23.268], [6.276, 8.235, 17.667], [4.59, 4.012, 23.256], [4.595, 5.392, 19.554], [9.57, 5.725, 17.396], [1.101, 8.5, 19.482], [4.649, 6.812, 18.084], [9.84, 4.061, 21.299], [6.338, 1.533, 21.5], [8.088, 2.648, 21.782], [2.84, 6.787, 21.504], [4.558, 2.859, 19.615], [4.662, 1.553, 17.876], [2.839, 0.064, 22.894], [8.056, 8.095, 19.627], [1.09, 6.453, 23.315], [10.225, 0.562, 18.235], [9.444, 5.203, 14.951], [5.623, 7.68, 12.034], [5.552, 8.592, 14.54], [9.712, 2.944, 14.124], [3.191, 8.42, 11.984], [9.398, 8.386, 17.427], [1.985, 0.184, 12.504], [8.153, 7.17, 11.495], [1.026, 6.836, 17.369], [9.15, 9.162, 11.67], [6.593, 0.374, 17.565], [7.556, 9.583, 15.677], [0.149, 2.904, 11.982], [6.638, 2.006, 12.217], [3.23, 4.787, 15.44], [1.422, 6.778, 11.966]]}, "run_times": ["melt and quench of 2 cells with the learned potential PET-MAD, 64 runs (161 atoms): 2,506 to 7,075 s each on 4 vCPUs (AMD EPYC, Intel Xeon).", "r²SCAN relaxation, 128 runs (161 atoms): 135 to 1,122 s each on 16 vCPUs (AMD EPYC, Intel Xeon).", "HSE06 single point, 4 runs (161 atoms): 545 to 1,214 s each on 16 vCPUs (AMD EPYC, Intel Xeon)."]}